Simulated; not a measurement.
{"formula": "Cs2RbGaBr4", "space_group": "Imma", "property": "band gap", "method": {"name": "HSE06, without phonons or spin–orbit coupling, but for the values that name the coupling", "program": "dft"}, "notes": ["Coordinates of k are in the reciprocal axes of the conventional cell."], "structure": {"cell": {"a": 9.696, "b": 9.755, "c": 13.728}, "sites": [["Cs", "4a", 0, 0, 0], ["Cs", "4c", 0.25, 0.25, 0.25], ["Rb", "4d", 0.25, 0.25, 0.75], ["Ga", "4b", 0, 0, 0.5], ["Br", "8h", 0, 0.0111, 0.7345], ["Br", "8i", 0.2236, 0.25, 0.5053]], "relaxed_in": "r²SCAN+rVV10", "starting_structure": "a calculated one from the Alexandria database"}, "values": {"band_gap_eV": 4.16, "gap_type": "direct", "valence_top_at": "zone-boundary point k = (0.5, 0, 0.5)", "conduction_bottom_at": "zone-boundary point k = (0.5, 0, 0.5)", "least_direct_gap_eV": 4.16, "band_gap_with_spin_orbit_eV": 4.14}, "ground_state": {"method": "r²SCAN+rVV10", "program": "dft", "energy_above_hull_meV_per_atom": 117, "band_gap_eV": 3.58, "magnetic_order": "none"}, "notes_on_the_results": {"notes": ["The gap with spin–orbit coupling is HSE06's, less the 0.02 eV that the coupling takes from the gap in r²SCAN on this structure."], "on_the_method": {"known_error": "In our tests on ten ionic halides to which it gave 4 to 6 eV, HSE06 was 1.1 to 2.6 eV narrower than the measured band gap."}}, "run_times": {"this_property": ["HSE06 single point with band energies (16 atoms, 2×2×2 k-mesh, bands at 2 k-points): 20 s on 16 vCPUs (Intel Xeon).", "r²SCAN single point, 2 runs (16 atoms): 11 s (16 k-points) and 19 s (72 k-points) on 4 vCPUs (Intel Xeon).", "r²SCAN single point with band energies, 2 runs (16 atoms, 16 k-points): 5 s (bands at 23 k-points) and 16 s (bands at 48 k-points) on 16 vCPUs.", "r²SCAN single point with band energies, 2 runs (16 atoms, 16 k-points, bands at 15 k-points): 19 to 24 s each on 4 vCPUs (Intel Xeon).", "r²SCAN+SOC single point with band energies (16 atoms, 16 k-points, with a search for the band edges over many further k-points): 25 s on 16 vCPUs (Intel Xeon).", "Together these used 22 vCPU-minutes.", "Of these, the runs added for a study of the band edges with spin–orbit coupling (methods run: r²SCAN, r²SCAN+SOC) used 17 vCPU-minutes.", "A calculation may also rest on runs that weren't added for it."]}}